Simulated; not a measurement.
{"formula": "TiTaC2", "space_group": "R-3m", "property": "surface energy and work function", "of": {"face": "(0 0 0 1)", "termination": "half a plane of Ti, with C at 1.25 Å beneath it as cut"}, "method": {"name": "r²SCAN on a slab", "program": "dft", "known_error": "In our r²SCAN tests, work functions were 0.2 eV too low on average and up to 0.7 (37 faces of 16 crystals), and five elements' mean surface energies within 21% of measurement; compounds' are untested."}, "notes": ["The surface stress is rough: in our test on one face of a metal, it went from 0.8 to 1.9 N/m with the mesh and the thickness.", "The cut leaves half of one plane on each side, and a face that ends in a whole plane can have very different values.", "The cut breaks 35.7 Ti–C (2.19 Å), 35.7 Ti–Ta (3.11 Å) and 23.8 Ti–Ti (3.11 Å) bonds per nm², for the two new faces together.", "The slab is bare and stoichiometric. A learned potential (PET-OMat) chose its cut and starting positions, from which r²SCAN relaxed it. A reconstruction may have been missed, and no other thickness was tried.", "The values leave out spin–orbit coupling."], "caution": "The crystal's structure or ground state is in some doubt; see the notes after the results.", "structure": {"cell": {"a": 3.114, "c": 15.209}, "sites": [["Ti", "3a", 0, 0, 0], ["Ta", "3b", 0, 0, 0.5], ["C", "6c", 0, 0, 0.251]], "relaxed_in": "r²SCAN", "starting_structure": "a calculated one from the Materials Project", "slab": {"atoms": 24, "thickness_A": 15.2, "surface_cell": {"a": 3.11, "b": 5.39, "gamma": 90.0}}}, "values": {"surface_energy_J_per_m2": 3.89, "work_function_eV": 2.92, "tensile_surface_stress_averaged_over_directions_N_per_m": -1.1, "outer_atoms_move_out_from_slab_middle_A": {"Ti": -0.28}}, "ground_state": {"method": "r²SCAN", "program": "dft", "energy_above_hull_meV_per_atom": 10, "magnetic_order": "none"}, "notes_on_the_results": {"notes": ["The remaining notes are on the crystal's structure and ground state.", "The crystal lies 10 meV per atom above another structure of this formula, one from our own calculations in space group I4_1/amd."]}, "run_times": {"this_property": ["The learned potential PET-OMat, first guess at the structure, which DFT may not use (4 atoms): 8 s on 4 vCPUs (Intel Xeon).", "The learned potential PET-OMat, screening and relaxations of candidate slabs, 3 runs (at most 112 atoms): from 34 s (1 face) to 71 s (12 faces) on 16 vCPUs (AMD EPYC), summing to 2.4 min.", "r²SCAN relaxation in a fixed cell (28 atoms, 72 k-points, cell with vacuum, 5 steps): 2.2 min on 4 vCPUs (Intel Xeon Platinum 8259CL).", "r²SCAN relaxation in a fixed cell, 3 runs (cell with vacuum): from 25 s to 68 s (both of those: 24 atoms, 84 k-points, 6 steps) on 16 vCPUs (AMD EPYC), summing to 2.7 min.", "r²SCAN single point (28 atoms, 162 k-points, cell with vacuum): 3 s on one H100 GPU.", "r²SCAN single point, 2 runs (4 atoms): 48 s (4,950 k-points) and 68 s (4,860 k-points) on 4 vCPUs.", "r²SCAN single point, 5 runs: from 25 s (8 atoms, 2,475 k-points) to 96 s (48 atoms, 99 k-points, cell with vacuum) on 16 vCPUs (AMD EPYC), summing to 4.3 min.", "Together these used 2.8 vCPU-hours and 3 s of an H100.", "These runs were for 4 cuts of its faces together."]}}